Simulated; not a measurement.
{"formula": "Ba5Ru2O9Br2", "space_group": "P6_3/mmc", "property": "magnetic ordering temperature, exchange couplings and magnons", "method": {"name": "r²SCAN linear response, with a classical Monte Carlo", "program": "The DFT code and UppASD 6.0.2"}, "notes": ["These values belong to the calculated collinear order, which may well not be the real one, and another order would have others.", "The spins are turned slightly, with all the electrons free to relax, and the energy is mapped on E = −Σ J e·e over pairs of unit vectors, so a positive J favours parallel spins.", "The model leaves out anisotropy, which can hold a collinear order against a small gain.", "The Curie–Weiss temperature is much rougher than an ordering temperature, and can have the wrong sign where couplings compete.", "A coupling's neighbours are the number of such pairs that an atom of its first site has, on average.", "With the same couplings, quantum spins S would have mean-field and Curie–Weiss temperatures (S + 1)/S times as large as these classical ones.", "An element's sites are numbered as they come in the structure.", "The remaining notes are on the crystal's structure and ground state.", "r²SCAN can choose the wrong magnetic order, or give one to a crystal that really has none."], "caution": "Some of these results are doubtful; see the notes after them.", "values": {"neel_temperature_K": null, "mean_field_temperature_K": null, "curie_weiss_temperature_K": -103, "model_keeps_the_order": false, "magnon_bandwidth_meV": null, "mean_spins_with_what_they_induce_μB": {"Ru": 2.92}, "chief_couplings": [{"pair": "Ru–Ru", "distance_Å": 2.81, "neighbours": 1, "spins": "opposed", "J_meV": -13.4}, {"pair": "Ru–Ru", "distance_Å": 5.85, "neighbours": 6, "spins": "67% opposed", "J_meV": -2.1}, {"pair": "Ru–Ru", "distance_Å": 6.49, "neighbours": 2, "spins": "opposed", "J_meV": -0.13}, {"pair": "Ru–Ru", "distance_Å": 6.49, "neighbours": 4, "spins": "parallel", "J_meV": -0.06}]}, "structure": {"cell": {"a": 5.847, "c": 25.781}, "sites": [["Ba", "2c", "1/3", "2/3", 0.25], ["Ba", "4f", "1/3", "2/3", 0.0873], ["Ba", "4f", "1/3", "2/3", 0.6735], ["Ru", "4e", 0, 0, 0.1955], ["O", "6h", 0.8493, 0.6986, 0.25], ["O", "12k", 0.1598, 0.3196, 0.1588], ["Br", "4f", "1/3", "2/3", 0.546]], "relaxed_in": "r²SCAN", "starting_structure": "a calculated one from the Materials Project"}, "ground_state": {"method": "r²SCAN", "program": "dft", "energy_above_hull_meV_per_atom": 0, "magnetic_order": "antiferromagnetic"}, "notes_on_the_results": {"notes": ["The state that began with all its spins parallel has moments of quite other sizes, and lies 304 meV per spin above this order in r²SCAN, which is far more than in the model. So its spins don't follow the model, and none of these values can be relied on.", "In this calculation it is an insulator. The moment on O2 (0.25 μB) counts as induced, and not as a spin. Induced moments are by Hirshfeld's partitioning.", "All of one atom's couplings add up to: Ru +17.3 meV. In such a sum each counts as positive where it favours this order. The model fades them out between 7 and 14 Å, and each sum is of the faded ones, though the chief couplings are given whole. In the model, parallel spins lie 22 meV per spin above this order, with the structure held.", "Cooled in UppASD, the model ends in a spiral or canted state, 0.98 meV per spin below this order. That gain is 10.1% of the cooled state's energy. In that state the Ru–Ru pairs at 5.85 Å that are parallel in this order have a mean cosine of −0.50, and the Ru–Ru pairs at 5.85 Å that are opposed in this order have a mean cosine of −0.50.", "In a classical Monte Carlo (UppASD) the cooled state orders at 14 K, against 75 K in mean field. Since that state isn't the collinear order that was calculated, neither of its temperatures is given as a value. Couplings from small turns may not hold so far from the calculated order, so they suggest only that turning some spins would lower it. In one direction its order has next to no stiffness, since its layers or chains are hardly coupled or since couplings cancel, and a lone layer or chain of such spins never quite orders. So the Monte Carlo's figure is only an estimate: the temperature at which the order spreads across the finite sample that was simulated, or across one of its layers. Whether and where the real crystal orders would depend on its anisotropy and on quantum fluctuations, which are left out.", "The response is on a k-mesh of 18 points, with a smearing of 0.05 eV.", "The remaining notes are on the crystal's structure and ground state.", "Against the structure on which the magnetic orders were first compared, the lowest one's relaxation shifts atoms by up to 0.13 Å.", "Without a U, the gap in r²SCAN of a compound with moments on an open d shell can be several times too narrow.", "The ground state leaves out spin–orbit coupling, which is strong on Ru, and can change or remove the moments, and with them the order and any gap."]}, "run_times": {"this_property": ["r²SCAN single point (72 atoms, 12 k-points, spin-polarised, light settings): 28 s on 16 vCPUs (AMD EPYC).", "r²SCAN single point with exchange couplings (72 atoms, 18 k-points, spin-polarised): 2.9 min on 60 vCPUs (Intel Xeon).", "UppASD, classical Heisenberg Monte Carlo temperature scan with the model's ground state (8 spins and 184 couplings per cell, supercells of some thousands of spins): 4.4 min on 2 vCPUs (AMD EPYC).", "Together these used 3.1 vCPU-hours."]}}